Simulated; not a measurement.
{"material": "amorphous Si₃₈Ba₂₈Pb₂₂Te₁₂ oxide", "nominal_atomic_percent": {"Ba": 11.2, "O": 60.0, "Pb": 8.8, "Si": 15.2, "Te": 4.8}, "how_its_cells_were_made": "The learned potential PET-MAD-S 1.6 cooled 6 melts of about 99 atoms (starting temperature 3600 to 4300 K) at 79 to 95 K/ps, with its pressure corrected to DFT's, to 45% of their starting temperature, and then to 300 K in a few ps. VASP, in r²SCAN+rVV10 without spin, then relaxed each glass's atoms and volume at 0 K. Springs kept the hot anions from pairing. So fast a quench leaves more disorder than a real glass has, and the composition may really crystallise or unmix.", "cells": 6, "density": {"method": "The volume that VASP's r²SCAN+rVV10 gave after the learned potential's quench.", "known_error": "It was 4% from the measured density (root mean square) in 45 oxide glasses and dense films.", "g_per_cm3": 5.16}, "thermal_conductivity": {"method": "Calculated by the harmonic theory of Allen and Feldman, in r²SCAN+rVV10 without spin, by our plane-wave PAW DFT code. That relaxed each cell's atoms again at its volume, to 0.003 eV/Å, and found its force constants by perturbation theory, at 500 eV and Γ. They were interpolated to 4×4×4 wavevectors, with the long-ranged forces of the Born charges. A mode's diffusivity sums its couplings to the others by the heat flux, and we gave that sum's delta function a Gaussian's standard deviation of 0.96 to 1 meV, which is four spacings of the lower half of the modes. The modes have Bose–Einstein statistics, and the structure is frozen at every temperature. Anharmonicity, the long free paths of sound waves, any electrons' heat and a film's interfaces are left out.", "known_error": "It usually reads low, and it failed its check on films. For about 55 bulk oxide glasses at room temperature, it gave a median 0.8 of the measured value, and 0.65 to 1.1 for eight in ten. About a quarter of those were measured as diffusivities, which we multiplied by our own heat capacities. For 19 oxide and nitride films the median was 0.8 too, but that range was 0.5 to 1.6, and it predicted the changes between one laboratory's films no better than assuming none. In–Zn and In–Ga–Zn oxides read 0.45 to 0.75, and no oxide of Hf or Zr could be checked. Other temperatures are nearly unchecked, and the cold values can be much lower still, as Si₃N₄'s was at 100 K.", "numerical_tests": "In tests on three to fourteen oxide cells each, other k-points, a higher cutoff or HSE06 moved the value at 300 K by under 2%. Twice the atoms moved Al₂O₃'s by 2%, and SiO₂'s by −1 ± 8%. VASP's force constants, with our own sum, agreed within 3% in two cells.", "cautions": ["Some of these results are doubtful; see the notes after them."], "at_300_k_w_per_m_k": 0.372, "its_standard_error_over_the_cells": 0.01, "by_cell_at_300_k_w_per_m_k": {"1": 0.35, "2": 0.402, "3": 0.378, "4": 0.365, "5": 0.412, "6": 0.327}, "thermal_diffusivity_at_300_k_mm2_per_s": 0.21, "by_temperature_w_per_m_k": {"100 K": 0.249, "150 K": 0.3, "200 K": 0.333, "250 K": 0.356, "300 K": 0.372, "400 K": 0.394, "500 K": 0.408, "600 K": 0.417}, "notes_on_the_results": {"cautions": ["In cells 2, 3, 4 and 5, some interpolated modes away from Γ are imaginary, and are left out."]}}, "minimum_thermal_conductivity": {"method": "Cahill and Pohl's formula, for comparison, with the speeds of sound from Voigt's averages of VASP's r²SCAN+rVV10 elastic constants. For those a learned potential proposed how the ions follow a strain.", "known_error": "For about 75 oxides and nitrides, the value at 300 K was a median 1.0 times the measured one, and 0.7 to 1.6 for eight in ten. Such cells' Young's moduli average about a fifth under the measured ones, so the speeds are probably a tenth low.", "longitudinal_and_transverse_speeds_km_per_s": [3.28, 1.73], "at_300_k_w_per_m_k": 0.54, "at_high_temperature_w_per_m_k": 0.56}, "thermodynamics": {"method": "Our harmonic sums over the same r²SCAN+rVV10 modes of our DFT code, at constant volume.", "known_error": "They weren't checked against measurements. They leave out anharmonicity, expansion, the glass transition and the configurational entropy.", "heat_capacity_j_per_g_k": {"100 K": 0.182, "150 K": 0.24, "200 K": 0.283, "250 K": 0.317, "300 K": 0.343, "400 K": 0.381, "500 K": 0.405, "600 K": 0.42}, "vibrational_entropy_at_300_k_j_per_k_and_mole_of_atoms": 24.3, "zero_point_energy_mev_per_atom": 71.1}, "vibrations": {"method": "Our sums over the same harmonic r²SCAN+rVV10 modes and Allen–Feldman diffusivities of our DFT code, with the cells pooled. A participation ratio is 1 where all atoms share a mode's energy equally.", "known_error": "They weren't checked against measurements. In four cells of various glasses, VASP's wavenumbers agreed within about 5 cm⁻¹ (root mean square). So small a cell describes the lowest band poorly, and overstates a localised mode's participation ratio.", "columns": ["per cent of the modes", "their mean diffusivity in mm²/s", "per cent of the conductivity at 300 K", "their mean participation ratio at Γ", "per cent of the infrared intensity at Γ, by the Born charges of every cell"], "by_wavenumber_per_cm": {"0 to 100": [20.2, 0.334, 43.0, 0.21, 1.9], "100 to 200": [18.7, 0.217, 25.1, 0.34, 9.4], "200 to 300": [12.1, 0.165, 11.5, 0.28, 7.2], "300 to 400": [10.4, 0.163, 8.7, 0.24, 6.5], "400 to 500": [10.1, 0.151, 6.8, 0.27, 9.7], "500 to 600": [5.1, 0.086, 1.7, 0.18, 4.5], "600 to 700": [3.6, 0.046, 0.5, 0.09, 5.8], "700 to 800": [4.0, 0.05, 0.5, 0.07, 7.6], "800 to 900": [4.7, 0.068, 0.6, 0.08, 13.2], "900 to 1000": [7.0, 0.105, 1.0, 0.12, 21.6], "1000 to 1100": [3.8, 0.135, 0.6, 0.09, 11.6], "1100 to 1200": [0.3, 0.035, 0.0, 0.03, 0.9]}}, "dielectric_response": {"method": "Perturbation theory in r²SCAN+rVV10 by our DFT code, on a shifted 2×2×2 mesh, with the ions' part from the harmonic modes at Γ. One soft mode can dominate that part in a cell, so these are medians over every cell.", "known_error": "These weren't themselves checked against measurements. In 356 oxide cells both constants were a median 2% above those of a method in VASP, whose static constant erred by about 25% against measured oxides. That one was 1.6 to 1.8 times too high for five of nine films with much La or Zr, and only 0.4 to 0.6 of the four highest measured constants, those of Nb₂O₅, SrTa₂O₆, LaLuO₃ and a bismuth borate.", "electronic_dielectric_constant": 3.33, "static_dielectric_constant": 13.0, "mean_born_charges_e": {"Ba": 2.73, "O": -1.97, "Pb": 2.76, "Si": 3.11, "Te": 3.22}}, "run_times": ["r²SCAN+rVV10 relaxation, perturbation theory with a field and Allen–Feldman sums in our DFT code, 6 runs (97 to 100 atoms): 629 to 741 s each on 16 vCPUs (AMD EPYC)."]}